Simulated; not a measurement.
{"series": "A free film of ZrO2 with faces that come from the fluorite cube's {100}, 6 layers of cations thick, at its crystal's own lattice, with 2 × (NH3 taken up) on each face of the cell", "what_changes": "the phase and its face", "about": "These values are gathered from the members' own records, and the series may have further members that aren't given here. A pair of members is compared in the methods that have both. The methods disagree on it if two put it in opposite orders, each by more than any stated margin, and it's otherwise too close to tell if one is within that margin. Signs are counted likewise. A percentage is null where the mean size is within the margin. Agreement between methods doesn't show that they're right.", "quantities": [{"quantity": "the mean surface energy of its two faces, against free NH3 at 0 K, in J/m²", "methods_and_checks": ["Single points, in VASP unless another code is named, on r²SCAN+rVV10 structures that the learned potential PET-MAD searched, at 0 K with static nuclei. One-shot HSE06 is HSE06's energy and levels on r²SCAN+rVV10's orbitals, without self-consistency. r²SCAN+rVV10's adsorption energies of water, with no vibrations, against 10 heats measured on oxides' powders: 39% off on average (our mark is 25%), and 10 are too large in size; the changes between them are 59% off (mark 50%), and 26 of 33 go the right way. This missed our marks. r²SCAN+rVV10's adsorption energies of water and ammonia, with no vibrations, against 6 from thermal desorption off single faces of TiO2 and MgO: 24% off on average (our mark is 25%), and 5 are too large in size; the changes between them are 40% off (mark 50%), and 6 of 6 go the right way. This met our marks. r²SCAN+rVV10's surface energies with water, against 7 measured on powders: 62% off on average (our mark is 25%), and 0 are too large in size; the changes between them are 92% off (mark 50%), and 13 of 17 go the right way. This missed our marks. A search with twice the effort, from another seed, found a lower form, by over 0.02 J/m², in 3 of 34 films with an ending or moved ions that keep their phase. The largest gain was 0.09 J/m², or 8% of their mean surface energy. The records give the forms so found, but a film with no such start may have missed as much."], "members": [{"member": "antipolar orthorhombic (Pbca), (100)", "note": "The first empty level of the film lies so near the vacuum's that it may be a state of the vacuum. The bare film that its change counts from is only metastable, 0.33 J/m² over one that has left the phase, in r²SCAN+rVV10.", "r²SCAN+rVV10": 0.494, "r²SCAN": 0.485, "PBEsol": 0.327, "LDA": 0.047, "one-shot HSE06": 0.589, "HSE06": 0.582}, {"member": "monoclinic (P2₁/c), (001)", "note": "The first empty level of the film lies so near the vacuum's that it may be a state of the vacuum.", "r²SCAN+rVV10": 0.418, "r²SCAN": 0.412, "PBEsol": 0.304, "LDA": 0.045, "one-shot HSE06": 0.492, "HSE06": 0.487}, {"member": "monoclinic (P2₁/c), (010)", "r²SCAN+rVV10": 0.679, "r²SCAN": 0.673, "PBEsol": 0.575, "LDA": 0.326, "one-shot HSE06": 0.764, "HSE06": 0.758}, {"member": "monoclinic (P2₁/c), (100)", "note": "The first empty level of the film lies so near the vacuum's that it may be a state of the vacuum.", "r²SCAN+rVV10": 0.459, "r²SCAN": 0.46, "PBEsol": 0.33, "LDA": 0.074, "one-shot HSE06": 0.577, "HSE06": 0.571}, {"member": "polar orthorhombic (Pca2₁), (001)", "note": "It has left its phase, as it was cut, and its middle fits the monoclinic (P2₁/c) crystal. The first empty level of the film lies so near the vacuum's that it may be a state of the vacuum."}, {"member": "polar orthorhombic (Pca2₁), (010)", "note": "The first empty level of the film lies so near the vacuum's that it may be a state of the vacuum. The bare film that its change counts from is only metastable, 0.37 J/m² over one that has left the phase, in r²SCAN+rVV10.", "r²SCAN+rVV10": 0.467, "r²SCAN": 0.467, "PBEsol": 0.309, "LDA": 0.027, "one-shot HSE06": 0.58, "HSE06": 0.573}, {"member": "polar orthorhombic (Pca2₁), (100)", "note": "The first empty level of the film lies so near the vacuum's that it may be a state of the vacuum. The bare film that its change counts from is only metastable, 0.03 J/m² over one that has left the phase, in r²SCAN+rVV10.", "r²SCAN+rVV10": 0.523, "r²SCAN": 0.482, "PBEsol": 0.41, "LDA": 0.206, "one-shot HSE06": 0.564, "HSE06": 0.561}, {"member": "tetragonal (P4₂/nmc), (001)", "note": "A film that we count as having left this phase is 0.11 J/m² lower in r²SCAN+rVV10. The first empty level of the film lies so near the vacuum's that it may be a state of the vacuum. Any faces with which it leaves its phase are passed over, so its faces needn't be those that it has at other thicknesses. The bare film that its change counts from is only metastable, 0.03 J/m² over one that has left the phase, in r²SCAN+rVV10.", "r²SCAN+rVV10": 0.458, "r²SCAN": 0.401, "PBEsol": 0.352, "LDA": 0.199, "one-shot HSE06": 0.471, "HSE06": 0.472}, {"member": "tetragonal (P4₂/nmc), (110)", "note": "A film that we count as having left this phase is 0.61 J/m² lower in r²SCAN+rVV10. Any faces with which it leaves its phase are passed over, so its faces needn't be those that it has at other thicknesses. The bare film that its change counts from is only metastable, 0.54 J/m² over one that has left the phase, in r²SCAN+rVV10.", "r²SCAN+rVV10": 0.9, "r²SCAN": 0.893, "PBEsol": 0.732, "LDA": 0.436, "one-shot HSE06": 0.983, "HSE06": 0.978}], "agreement": {"margin": 0.02, "all methods": {"on_each_member's_sign": {"agree": 8, "disagree": 0}, "on_each_pair's_order": {"agree": 15, "disagree": 6, "too_close_to_tell": 7}}, "r²SCAN against r²SCAN+rVV10": {"on_each_member's_sign": {"agree": 8, "disagree": 0}, "on_each_pair's_order": {"agree": 21, "disagree": 0, "too_close_to_tell": 7}, "mean_difference": -0.0156, "mean_absolute_difference_as_percent_of_the_mean_size": 2.9, "mean_absolute_difference_in_changes_between_members_as_percent_of_their_mean_size": 13.2}, "PBEsol against r²SCAN+rVV10": {"on_each_member's_sign": {"agree": 8, "disagree": 0}, "on_each_pair's_order": {"agree": 21, "disagree": 1, "too_close_to_tell": 6}, "mean_difference": -0.132, "mean_absolute_difference_as_percent_of_the_mean_size": 24.1, "mean_absolute_difference_in_changes_between_members_as_percent_of_their_mean_size": 19.2}, "LDA against r²SCAN+rVV10": {"on_each_member's_sign": {"agree": 8, "disagree": 0}, "on_each_pair's_order": {"agree": 19, "disagree": 2, "too_close_to_tell": 7}, "mean_difference": -0.38, "mean_absolute_difference_as_percent_of_the_mean_size": 69.1, "mean_absolute_difference_in_changes_between_members_as_percent_of_their_mean_size": 50.2}, "one-shot HSE06 against r²SCAN+rVV10": {"on_each_member's_sign": {"agree": 8, "disagree": 0}, "on_each_pair's_order": {"agree": 19, "disagree": 2, "too_close_to_tell": 7}, "mean_difference": 0.0777, "mean_absolute_difference_as_percent_of_the_mean_size": 14.1, "mean_absolute_difference_in_changes_between_members_as_percent_of_their_mean_size": 24.7}, "HSE06 against r²SCAN+rVV10": {"on_each_member's_sign": {"agree": 8, "disagree": 0}, "on_each_pair's_order": {"agree": 19, "disagree": 1, "too_close_to_tell": 8}, "mean_difference": 0.073, "mean_absolute_difference_as_percent_of_the_mean_size": 13.3, "mean_absolute_difference_in_changes_between_members_as_percent_of_their_mean_size": 23.1}}}, {"quantity": "the film's energy over the compound's usual crystal, against free NH3 at 0 K, in meV per cation", "methods_and_checks": ["Single points, in VASP unless another code is named, on r²SCAN+rVV10 structures that the learned potential PET-MAD searched, at 0 K with static nuclei. One-shot HSE06 is HSE06's energy and levels on r²SCAN+rVV10's orbitals, without self-consistency. r²SCAN+rVV10's adsorption energies of water, with no vibrations, against 10 heats measured on oxides' powders: 39% off on average (our mark is 25%), and 10 are too large in size; the changes between them are 59% off (mark 50%), and 26 of 33 go the right way. This missed our marks. r²SCAN+rVV10's adsorption energies of water and ammonia, with no vibrations, against 6 from thermal desorption off single faces of TiO2 and MgO: 24% off on average (our mark is 25%), and 5 are too large in size; the changes between them are 40% off (mark 50%), and 6 of 6 go the right way. This met our marks. r²SCAN+rVV10's surface energies with water, against 7 measured on powders: 62% off on average (our mark is 25%), and 0 are too large in size; the changes between them are 92% off (mark 50%), and 13 of 17 go the right way. This missed our marks. A search with twice the effort, from another seed, found a lower form, by over 0.02 J/m², in 3 of 34 films with an ending or moved ions that keep their phase. The largest gain was 0.09 J/m², or 8% of their mean surface energy. The records give the forms so found, but a film with no such start may have missed as much."], "members": [{"member": "antipolar orthorhombic (Pbca), (100)", "note": "The first empty level of the film lies so near the vacuum's that it may be a state of the vacuum. The bare film that its change counts from is only metastable, 0.33 J/m² over one that has left the phase, in r²SCAN+rVV10.", "r²SCAN+rVV10": 158.5, "r²SCAN": 174.8, "PBEsol": 132.2, "LDA": 39.5, "one-shot HSE06": 218.6, "HSE06": 217.1}, {"member": "monoclinic (P2₁/c), (001)", "note": "The first empty level of the film lies so near the vacuum's that it may be a state of the vacuum.", "r²SCAN+rVV10": 116.8, "r²SCAN": 115.0, "PBEsol": 84.9, "LDA": 12.6, "one-shot HSE06": 137.4, "HSE06": 136.0}, {"member": "monoclinic (P2₁/c), (010)", "r²SCAN+rVV10": 189.4, "r²SCAN": 187.6, "PBEsol": 160.4, "LDA": 90.9, "one-shot HSE06": 213.1, "HSE06": 211.4}, {"member": "monoclinic (P2₁/c), (100)", "note": "The first empty level of the film lies so near the vacuum's that it may be a state of the vacuum.", "r²SCAN+rVV10": 132.4, "r²SCAN": 132.4, "PBEsol": 95.0, "LDA": 21.3, "one-shot HSE06": 166.3, "HSE06": 164.6}, {"member": "polar orthorhombic (Pca2₁), (001)", "note": "It has left its phase, as it was cut, and its middle fits the monoclinic (P2₁/c) crystal. The first empty level of the film lies so near the vacuum's that it may be a state of the vacuum.", "r²SCAN+rVV10": 178.0, "r²SCAN": 184.4, "PBEsol": 130.8, "LDA": 31.8, "one-shot HSE06": 206.1, "HSE06": 204.3}, {"member": "polar orthorhombic (Pca2₁), (010)", "note": "The first empty level of the film lies so near the vacuum's that it may be a state of the vacuum. The bare film that its change counts from is only metastable, 0.37 J/m² over one that has left the phase, in r²SCAN+rVV10.", "r²SCAN+rVV10": 165.1, "r²SCAN": 180.1, "PBEsol": 138.5, "LDA": 47.6, "one-shot HSE06": 224.2, "HSE06": 222.5}, {"member": "polar orthorhombic (Pca2₁), (100)", "note": "The first empty level of the film lies so near the vacuum's that it may be a state of the vacuum. The bare film that its change counts from is only metastable, 0.03 J/m² over one that has left the phase, in r²SCAN+rVV10.", "r²SCAN+rVV10": 174.7, "r²SCAN": 179.0, "PBEsol": 162.0, "LDA": 95.2, "one-shot HSE06": 213.3, "HSE06": 212.8}, {"member": "tetragonal (P4₂/nmc), (001)", "note": "A film that we count as having left this phase is 0.11 J/m² lower in r²SCAN+rVV10. The first empty level of the film lies so near the vacuum's that it may be a state of the vacuum. Any faces with which it leaves its phase are passed over, so its faces needn't be those that it has at other thicknesses. The bare film that its change counts from is only metastable, 0.03 J/m² over one that has left the phase, in r²SCAN+rVV10.", "r²SCAN+rVV10": 184.1, "r²SCAN": 187.5, "PBEsol": 173.3, "LDA": 108.2, "one-shot HSE06": 223.2, "HSE06": 222.3}, {"member": "tetragonal (P4₂/nmc), (110)", "note": "A film that we count as having left this phase is 0.61 J/m² lower in r²SCAN+rVV10. Any faces with which it leaves its phase are passed over, so its faces needn't be those that it has at other thicknesses. The bare film that its change counts from is only metastable, 0.54 J/m² over one that has left the phase, in r²SCAN+rVV10.", "r²SCAN+rVV10": 308.5, "r²SCAN": 325.5, "PBEsol": 280.1, "LDA": 174.6, "one-shot HSE06": 367.0, "HSE06": 364.4}], "agreement": {"margin": 3.0, "all methods": {"on_each_member's_sign": {"agree": 9, "disagree": 0}, "on_each_pair's_order": {"agree": 26, "disagree": 9, "too_close_to_tell": 1}}, "r²SCAN against r²SCAN+rVV10": {"on_each_member's_sign": {"agree": 9, "disagree": 0}, "on_each_pair's_order": {"agree": 34, "disagree": 0, "too_close_to_tell": 2}, "mean_difference": 6.53, "mean_absolute_difference_as_percent_of_the_mean_size": 4.1, "mean_absolute_difference_in_changes_between_members_as_percent_of_their_mean_size": 16.2}, "PBEsol against r²SCAN+rVV10": {"on_each_member's_sign": {"agree": 9, "disagree": 0}, "on_each_pair's_order": {"agree": 31, "disagree": 3, "too_close_to_tell": 2}, "mean_difference": -27.8, "mean_absolute_difference_as_percent_of_the_mean_size": 15.6, "mean_absolute_difference_in_changes_between_members_as_percent_of_their_mean_size": 23.3}, "LDA against r²SCAN+rVV10": {"on_each_member's_sign": {"agree": 9, "disagree": 0}, "on_each_pair's_order": {"agree": 31, "disagree": 5}, "mean_difference": -110.0, "mean_absolute_difference_as_percent_of_the_mean_size": 61.3, "mean_absolute_difference_in_changes_between_members_as_percent_of_their_mean_size": 49.8}, "one-shot HSE06 against r²SCAN+rVV10": {"on_each_member's_sign": {"agree": 9, "disagree": 0}, "on_each_pair's_order": {"agree": 26, "disagree": 8, "too_close_to_tell": 2}, "mean_difference": 40.2, "mean_absolute_difference_as_percent_of_the_mean_size": 22.5, "mean_absolute_difference_in_changes_between_members_as_percent_of_their_mean_size": 33.0}, "HSE06 against r²SCAN+rVV10": {"on_each_member's_sign": {"agree": 9, "disagree": 0}, "on_each_pair's_order": {"agree": 26, "disagree": 8, "too_close_to_tell": 2}, "mean_difference": 38.7, "mean_absolute_difference_as_percent_of_the_mean_size": 21.6, "mean_absolute_difference_in_changes_between_members_as_percent_of_their_mean_size": 32.8}}}, {"quantity": "the film's gap, in eV", "methods_and_checks": ["Single points, in VASP unless another code is named, on r²SCAN+rVV10 structures that the learned potential PET-MAD searched, at 0 K with static nuclei. One-shot HSE06 is HSE06's energy and levels on r²SCAN+rVV10's orbitals, without self-consistency. The crystals' ionisation energies in HSE06, one-shot or self-consistent, against 9 from photoemission on oxides and GaN: 7% off on average (our mark is 10%), and 3 are too large in size; the changes between them are 71% off (mark 50%), and 24 of 27 go the right way. This missed our marks. A search with twice the effort, from another seed, found a lower form, by over 0.02 J/m², in 3 of 34 films with an ending or moved ions that keep their phase. The largest gain was 0.09 J/m², or 8% of their mean surface energy. The records give the forms so found, but a film with no such start may have missed as much. With hydrogen on the faces, the levels depend on which of several nearly tied arrangements is lowest. In 33 of our first 94 watered films with several forms, those within 0.1 eV of each other differed by over 0.5 eV in the vacuum's step, and by up to 1.9 eV, or 30% of an ionisation energy. One-shot gaps are wider than self-consistent ones by 10% in TiO2, 32% in CeO2, and within 5% of them in our other compounds that had both."], "members": [{"member": "antipolar orthorhombic (Pbca), (100)", "note": "The first empty level of the film lies so near the vacuum's that it may be a state of the vacuum. The bare film that its change counts from is only metastable, 0.33 J/m² over one that has left the phase, in r²SCAN+rVV10.", "r²SCAN+rVV10": 4.2, "one-shot HSE06": 4.83, "HSE06": 4.74}, {"member": "monoclinic (P2₁/c), (001)", "note": "The first empty level of the film lies so near the vacuum's that it may be a state of the vacuum.", "r²SCAN+rVV10": 3.88, "one-shot HSE06": 4.5, "HSE06": 4.42}, {"member": "monoclinic (P2₁/c), (010)", "r²SCAN+rVV10": 3.95, "one-shot HSE06": 4.72, "HSE06": 4.59}, {"member": "monoclinic (P2₁/c), (100)", "note": "The first empty level of the film lies so near the vacuum's that it may be a state of the vacuum.", "r²SCAN+rVV10": 4.09, "one-shot HSE06": 4.72, "HSE06": 4.62}, {"member": "polar orthorhombic (Pca2₁), (001)", "note": "It has left its phase, as it was cut, and its middle fits the monoclinic (P2₁/c) crystal. The first empty level of the film lies so near the vacuum's that it may be a state of the vacuum.", "r²SCAN+rVV10": 3.91, "one-shot HSE06": 4.56, "HSE06": 4.45}, {"member": "polar orthorhombic (Pca2₁), (010)", "note": "The first empty level of the film lies so near the vacuum's that it may be a state of the vacuum. The bare film that its change counts from is only metastable, 0.37 J/m² over one that has left the phase, in r²SCAN+rVV10.", "r²SCAN+rVV10": 4.14, "one-shot HSE06": 4.78, "HSE06": 4.69}, {"member": "polar orthorhombic (Pca2₁), (100)", "note": "The first empty level of the film lies so near the vacuum's that it may be a state of the vacuum. The bare film that its change counts from is only metastable, 0.03 J/m² over one that has left the phase, in r²SCAN+rVV10.", "r²SCAN+rVV10": 3.97, "one-shot HSE06": 4.6, "HSE06": 4.51}, {"member": "tetragonal (P4₂/nmc), (001)", "note": "A film that we count as having left this phase is 0.11 J/m² lower in r²SCAN+rVV10. The first empty level of the film lies so near the vacuum's that it may be a state of the vacuum. Any faces with which it leaves its phase are passed over, so its faces needn't be those that it has at other thicknesses. The bare film that its change counts from is only metastable, 0.03 J/m² over one that has left the phase, in r²SCAN+rVV10.", "r²SCAN+rVV10": 3.98, "one-shot HSE06": 4.61, "HSE06": 4.51}, {"member": "tetragonal (P4₂/nmc), (110)", "note": "A film that we count as having left this phase is 0.61 J/m² lower in r²SCAN+rVV10. Any faces with which it leaves its phase are passed over, so its faces needn't be those that it has at other thicknesses. The bare film that its change counts from is only metastable, 0.54 J/m² over one that has left the phase, in r²SCAN+rVV10.", "r²SCAN+rVV10": 4.23, "one-shot HSE06": 5.26, "HSE06": 4.97}], "agreement": {"margin": 0.05, "all methods": {"on_each_member's_sign": {"agree": 9, "disagree": 0}, "on_each_pair's_order": {"agree": 25, "disagree": 0, "too_close_to_tell": 11}}, "one-shot HSE06 against r²SCAN+rVV10": {"on_each_member's_sign": {"agree": 9, "disagree": 0}, "on_each_pair's_order": {"agree": 25, "disagree": 0, "too_close_to_tell": 11}, "mean_difference": 0.692, "mean_absolute_difference_as_percent_of_the_mean_size": 17.1, "mean_absolute_difference_in_changes_between_members_as_percent_of_their_mean_size": 76.2}, "HSE06 against r²SCAN+rVV10": {"on_each_member's_sign": {"agree": 9, "disagree": 0}, "on_each_pair's_order": {"agree": 27, "disagree": 0, "too_close_to_tell": 9}, "mean_difference": 0.572, "mean_absolute_difference_as_percent_of_the_mean_size": 14.2, "mean_absolute_difference_in_changes_between_members_as_percent_of_their_mean_size": 43.0}}}, {"quantity": "the crystal's ionisation energy through the film's faces, as their mean, in eV", "methods_and_checks": ["Single points, in VASP unless another code is named, on r²SCAN+rVV10 structures that the learned potential PET-MAD searched, at 0 K with static nuclei. One-shot HSE06 is HSE06's energy and levels on r²SCAN+rVV10's orbitals, without self-consistency. The crystals' ionisation energies in HSE06, one-shot or self-consistent, against 9 from photoemission on oxides and GaN: 7% off on average (our mark is 10%), and 3 are too large in size; the changes between them are 71% off (mark 50%), and 24 of 27 go the right way. This missed our marks. A search with twice the effort, from another seed, found a lower form, by over 0.02 J/m², in 3 of 34 films with an ending or moved ions that keep their phase. The largest gain was 0.09 J/m², or 8% of their mean surface energy. The records give the forms so found, but a film with no such start may have missed as much. With hydrogen on the faces, the levels depend on which of several nearly tied arrangements is lowest. In 33 of our first 94 watered films with several forms, those within 0.1 eV of each other differed by over 0.5 eV in the vacuum's step, and by up to 1.9 eV, or 30% of an ionisation energy. One-shot gaps are wider than self-consistent ones by 10% in TiO2, 32% in CeO2, and within 5% of them in our other compounds that had both."], "members": [{"member": "antipolar orthorhombic (Pbca), (100)", "note": "The first empty level of the film lies so near the vacuum's that it may be a state of the vacuum. The bare film that its change counts from is only metastable, 0.33 J/m² over one that has left the phase, in r²SCAN+rVV10.", "r²SCAN+rVV10": 4.65, "one-shot HSE06": 5.41, "HSE06": 5.33}, {"member": "monoclinic (P2₁/c), (001)", "note": "The first empty level of the film lies so near the vacuum's that it may be a state of the vacuum.", "r²SCAN+rVV10": 4.66, "one-shot HSE06": 5.39, "HSE06": 5.32}, {"member": "monoclinic (P2₁/c), (010)", "r²SCAN+rVV10": 4.82, "one-shot HSE06": 5.55, "HSE06": 5.48}, {"member": "monoclinic (P2₁/c), (100)", "note": "The first empty level of the film lies so near the vacuum's that it may be a state of the vacuum.", "r²SCAN+rVV10": 4.49, "one-shot HSE06": 5.23, "HSE06": 5.14}, {"member": "polar orthorhombic (Pca2₁), (001)", "note": "It has left its phase, as it was cut, and its middle fits the monoclinic (P2₁/c) crystal. The first empty level of the film lies so near the vacuum's that it may be a state of the vacuum."}, {"member": "polar orthorhombic (Pca2₁), (010)", "note": "The first empty level of the film lies so near the vacuum's that it may be a state of the vacuum. The bare film that its change counts from is only metastable, 0.37 J/m² over one that has left the phase, in r²SCAN+rVV10.", "r²SCAN+rVV10": 4.54, "one-shot HSE06": 5.29, "HSE06": 5.22}, {"member": "polar orthorhombic (Pca2₁), (100)", "note": "The first empty level of the film lies so near the vacuum's that it may be a state of the vacuum. The bare film that its change counts from is only metastable, 0.03 J/m² over one that has left the phase, in r²SCAN+rVV10.", "r²SCAN+rVV10": 4.31, "one-shot HSE06": 5.06, "HSE06": 4.99}, {"member": "tetragonal (P4₂/nmc), (001)", "note": "A film that we count as having left this phase is 0.11 J/m² lower in r²SCAN+rVV10. The first empty level of the film lies so near the vacuum's that it may be a state of the vacuum. Any faces with which it leaves its phase are passed over, so its faces needn't be those that it has at other thicknesses. The bare film that its change counts from is only metastable, 0.03 J/m² over one that has left the phase, in r²SCAN+rVV10.", "r²SCAN+rVV10": 4.5, "one-shot HSE06": 5.22, "HSE06": 5.16}, {"member": "tetragonal (P4₂/nmc), (110)", "note": "A film that we count as having left this phase is 0.61 J/m² lower in r²SCAN+rVV10. Any faces with which it leaves its phase are passed over, so its faces needn't be those that it has at other thicknesses. The bare film that its change counts from is only metastable, 0.54 J/m² over one that has left the phase, in r²SCAN+rVV10.", "r²SCAN+rVV10": 5.47, "one-shot HSE06": 6.2, "HSE06": 6.16}], "agreement": {"margin": 0.05, "all methods": {"on_each_member's_sign": {"agree": 8, "disagree": 0}, "on_each_pair's_order": {"agree": 24, "disagree": 0, "too_close_to_tell": 4}}, "one-shot HSE06 against r²SCAN+rVV10": {"on_each_member's_sign": {"agree": 8, "disagree": 0}, "on_each_pair's_order": {"agree": 24, "disagree": 0, "too_close_to_tell": 4}, "mean_difference": 0.739, "mean_absolute_difference_as_percent_of_the_mean_size": 15.8, "mean_absolute_difference_in_changes_between_members_as_percent_of_their_mean_size": 4.3}, "HSE06 against r²SCAN+rVV10": {"on_each_member's_sign": {"agree": 8, "disagree": 0}, "on_each_pair's_order": {"agree": 24, "disagree": 0, "too_close_to_tell": 4}, "mean_difference": 0.67, "mean_absolute_difference_as_percent_of_the_mean_size": 14.3, "mean_absolute_difference_in_changes_between_members_as_percent_of_their_mean_size": 4.4}}}, {"quantity": "the energy of the change from the bare film, against free NH3 at 0 K, in eV for each (NH3 taken up)", "methods_and_checks": ["Single points, in VASP unless another code is named, on r²SCAN+rVV10 structures that the learned potential PET-MAD searched, at 0 K with static nuclei. One-shot HSE06 is HSE06's energy and levels on r²SCAN+rVV10's orbitals, without self-consistency. r²SCAN+rVV10's adsorption energies of water, with no vibrations, against 10 heats measured on oxides' powders: 39% off on average (our mark is 25%), and 10 are too large in size; the changes between them are 59% off (mark 50%), and 26 of 33 go the right way. This missed our marks. r²SCAN+rVV10's adsorption energies of water and ammonia, with no vibrations, against 6 from thermal desorption off single faces of TiO2 and MgO: 24% off on average (our mark is 25%), and 5 are too large in size; the changes between them are 40% off (mark 50%), and 6 of 6 go the right way. This met our marks. r²SCAN+rVV10's surface energies with water, against 7 measured on powders: 62% off on average (our mark is 25%), and 0 are too large in size; the changes between them are 92% off (mark 50%), and 13 of 17 go the right way. This missed our marks. A search with twice the effort, from another seed, found a lower form, by over 0.02 J/m², in 3 of 34 films with an ending or moved ions that keep their phase. The largest gain was 0.09 J/m², or 8% of their mean surface energy. The records give the forms so found, but a film with no such start may have missed as much."], "members": [{"member": "antipolar orthorhombic (Pbca), (100)", "note": "The first empty level of the film lies so near the vacuum's that it may be a state of the vacuum. The bare film that its change counts from is only metastable, 0.33 J/m² over one that has left the phase, in r²SCAN+rVV10.", "r²SCAN+rVV10": -1.356, "r²SCAN": -1.164, "PBEsol": -1.168, "LDA": -1.589, "one-shot HSE06": -0.974, "HSE06": -0.977}, {"member": "monoclinic (P2₁/c), (001)", "note": "The first empty level of the film lies so near the vacuum's that it may be a state of the vacuum.", "r²SCAN+rVV10": -1.179, "r²SCAN": -0.979, "PBEsol": -1.041, "LDA": -1.503, "one-shot HSE06": -0.824, "HSE06": -0.829}, {"member": "monoclinic (P2₁/c), (010)", "r²SCAN+rVV10": -0.772, "r²SCAN": -0.598, "PBEsol": -0.632, "LDA": -1.049, "one-shot HSE06": -0.444, "HSE06": -0.45}, {"member": "monoclinic (P2₁/c), (100)", "note": "The first empty level of the film lies so near the vacuum's that it may be a state of the vacuum.", "r²SCAN+rVV10": -1.289, "r²SCAN": -1.099, "PBEsol": -1.095, "LDA": -1.507, "one-shot HSE06": -0.907, "HSE06": -0.91}, {"member": "polar orthorhombic (Pca2₁), (010)", "note": "The first empty level of the film lies so near the vacuum's that it may be a state of the vacuum. The bare film that its change counts from is only metastable, 0.37 J/m² over one that has left the phase, in r²SCAN+rVV10.", "r²SCAN+rVV10": -1.36, "r²SCAN": -1.168, "PBEsol": -1.171, "LDA": -1.592, "one-shot HSE06": -0.977, "HSE06": -0.981}, {"member": "polar orthorhombic (Pca2₁), (100)", "note": "The first empty level of the film lies so near the vacuum's that it may be a state of the vacuum. The bare film that its change counts from is only metastable, 0.03 J/m² over one that has left the phase, in r²SCAN+rVV10.", "r²SCAN+rVV10": -0.999, "r²SCAN": -0.822, "PBEsol": -0.841, "LDA": -1.23, "one-shot HSE06": -0.65, "HSE06": -0.653}, {"member": "tetragonal (P4₂/nmc), (001)", "note": "A film that we count as having left this phase is 0.11 J/m² lower in r²SCAN+rVV10. The first empty level of the film lies so near the vacuum's that it may be a state of the vacuum. Any faces with which it leaves its phase are passed over, so its faces needn't be those that it has at other thicknesses. The bare film that its change counts from is only metastable, 0.03 J/m² over one that has left the phase, in r²SCAN+rVV10.", "r²SCAN+rVV10": -0.96, "r²SCAN": -0.794, "PBEsol": -0.808, "LDA": -1.182, "one-shot HSE06": -0.644, "HSE06": -0.646}, {"member": "tetragonal (P4₂/nmc), (110)", "note": "A film that we count as having left this phase is 0.61 J/m² lower in r²SCAN+rVV10. Any faces with which it leaves its phase are passed over, so its faces needn't be those that it has at other thicknesses. The bare film that its change counts from is only metastable, 0.54 J/m² over one that has left the phase, in r²SCAN+rVV10.", "r²SCAN+rVV10": -1.021, "r²SCAN": -0.81, "PBEsol": -0.902, "LDA": -1.417, "one-shot HSE06": -0.662, "HSE06": -0.666}], "agreement": {"margin": 0.03, "all methods": {"on_each_member's_sign": {"agree": 8, "disagree": 0}, "on_each_pair's_order": {"agree": 23, "disagree": 0, "too_close_to_tell": 5}}, "r²SCAN against r²SCAN+rVV10": {"on_each_member's_sign": {"agree": 8, "disagree": 0}, "on_each_pair's_order": {"agree": 24, "disagree": 0, "too_close_to_tell": 4}, "mean_difference": 0.188, "mean_absolute_difference_as_percent_of_the_mean_size": 16.8, "mean_absolute_difference_in_changes_between_members_as_percent_of_their_mean_size": 6.9}, "PBEsol against r²SCAN+rVV10": {"on_each_member's_sign": {"agree": 8, "disagree": 0}, "on_each_pair's_order": {"agree": 26, "disagree": 0, "too_close_to_tell": 2}, "mean_difference": 0.16, "mean_absolute_difference_as_percent_of_the_mean_size": 14.3, "mean_absolute_difference_in_changes_between_members_as_percent_of_their_mean_size": 13.1}, "LDA against r²SCAN+rVV10": {"on_each_member's_sign": {"agree": 8, "disagree": 0}, "on_each_pair's_order": {"agree": 25, "disagree": 0, "too_close_to_tell": 3}, "mean_difference": -0.267, "mean_absolute_difference_as_percent_of_the_mean_size": 23.9, "mean_absolute_difference_in_changes_between_members_as_percent_of_their_mean_size": 26.6}, "one-shot HSE06 against r²SCAN+rVV10": {"on_each_member's_sign": {"agree": 8, "disagree": 0}, "on_each_pair's_order": {"agree": 24, "disagree": 0, "too_close_to_tell": 4}, "mean_difference": 0.357, "mean_absolute_difference_as_percent_of_the_mean_size": 31.9, "mean_absolute_difference_in_changes_between_members_as_percent_of_their_mean_size": 11.8}, "HSE06 against r²SCAN+rVV10": {"on_each_member's_sign": {"agree": 8, "disagree": 0}, "on_each_pair's_order": {"agree": 24, "disagree": 0, "too_close_to_tell": 4}, "mean_difference": 0.353, "mean_absolute_difference_as_percent_of_the_mean_size": 31.6, "mean_absolute_difference_in_changes_between_members_as_percent_of_their_mean_size": 11.8}}}, {"quantity": "the mean surface stress, in N/m", "methods_and_checks": ["Single points, in VASP unless another code is named, on r²SCAN+rVV10 structures that the learned potential PET-MAD searched, at 0 K with static nuclei. One-shot HSE06 is HSE06's energy and levels on r²SCAN+rVV10's orbitals, without self-consistency. It hasn't been checked against measurements. A search with twice the effort, from another seed, found a lower form, by over 0.02 J/m², in 3 of 34 films with an ending or moved ions that keep their phase. The largest gain was 0.09 J/m², or 8% of their mean surface energy. The records give the forms so found, but a film with no such start may have missed as much."], "members": [{"member": "antipolar orthorhombic (Pbca), (100)", "note": "The first empty level of the film lies so near the vacuum's that it may be a state of the vacuum. The bare film that its change counts from is only metastable, 0.33 J/m² over one that has left the phase, in r²SCAN+rVV10.", "r²SCAN+rVV10": -1.13}, {"member": "monoclinic (P2₁/c), (001)", "note": "The first empty level of the film lies so near the vacuum's that it may be a state of the vacuum.", "r²SCAN+rVV10": -0.84}, {"member": "monoclinic (P2₁/c), (010)", "r²SCAN+rVV10": -0.38}, {"member": "monoclinic (P2₁/c), (100)", "note": "The first empty level of the film lies so near the vacuum's that it may be a state of the vacuum.", "r²SCAN+rVV10": -0.01}, {"member": "polar orthorhombic (Pca2₁), (001)", "note": "It has left its phase, as it was cut, and its middle fits the monoclinic (P2₁/c) crystal. The first empty level of the film lies so near the vacuum's that it may be a state of the vacuum."}, {"member": "polar orthorhombic (Pca2₁), (010)", "note": "The first empty level of the film lies so near the vacuum's that it may be a state of the vacuum. The bare film that its change counts from is only metastable, 0.37 J/m² over one that has left the phase, in r²SCAN+rVV10.", "r²SCAN+rVV10": -0.81}, {"member": "polar orthorhombic (Pca2₁), (100)", "note": "The first empty level of the film lies so near the vacuum's that it may be a state of the vacuum. The bare film that its change counts from is only metastable, 0.03 J/m² over one that has left the phase, in r²SCAN+rVV10.", "r²SCAN+rVV10": -0.76}, {"member": "tetragonal (P4₂/nmc), (001)", "note": "A film that we count as having left this phase is 0.11 J/m² lower in r²SCAN+rVV10. The first empty level of the film lies so near the vacuum's that it may be a state of the vacuum. Any faces with which it leaves its phase are passed over, so its faces needn't be those that it has at other thicknesses. The bare film that its change counts from is only metastable, 0.03 J/m² over one that has left the phase, in r²SCAN+rVV10.", "r²SCAN+rVV10": -0.59}, {"member": "tetragonal (P4₂/nmc), (110)", "note": "A film that we count as having left this phase is 0.61 J/m² lower in r²SCAN+rVV10. Any faces with which it leaves its phase are passed over, so its faces needn't be those that it has at other thicknesses. The bare film that its change counts from is only metastable, 0.54 J/m² over one that has left the phase, in r²SCAN+rVV10.", "r²SCAN+rVV10": -2.03}]}, {"quantity": "the polar shift in the film's middle, as a percentage of the crystal's", "methods_and_checks": ["Single points, in VASP unless another code is named, on r²SCAN+rVV10 structures that the learned potential PET-MAD searched, at 0 K with static nuclei. One-shot HSE06 is HSE06's energy and levels on r²SCAN+rVV10's orbitals, without self-consistency. It hasn't been checked against measurements. A search with twice the effort, from another seed, found a lower form, by over 0.02 J/m², in 3 of 34 films with an ending or moved ions that keep their phase. The largest gain was 0.09 J/m², or 8% of their mean surface energy. The records give the forms so found, but a film with no such start may have missed as much. With hydrogen on the faces, the levels depend on which of several nearly tied arrangements is lowest. In 33 of our first 94 watered films with several forms, those within 0.1 eV of each other differed by over 0.5 eV in the vacuum's step, and by up to 1.9 eV, or 30% of an ionisation energy."], "members": [{"member": "polar orthorhombic (Pca2₁), (001)", "note": "It has left its phase, as it was cut, and its middle fits the monoclinic (P2₁/c) crystal. The first empty level of the film lies so near the vacuum's that it may be a state of the vacuum."}, {"member": "polar orthorhombic (Pca2₁), (010)", "note": "The first empty level of the film lies so near the vacuum's that it may be a state of the vacuum. The bare film that its change counts from is only metastable, 0.37 J/m² over one that has left the phase, in r²SCAN+rVV10.", "r²SCAN+rVV10": 105.0}, {"member": "polar orthorhombic (Pca2₁), (100)", "note": "The first empty level of the film lies so near the vacuum's that it may be a state of the vacuum. The bare film that its change counts from is only metastable, 0.03 J/m² over one that has left the phase, in r²SCAN+rVV10.", "r²SCAN+rVV10": 84.0}]}]}